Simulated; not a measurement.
{"formula": "YBiCu2O2S2", "space_group": "P4mm", "property": "Pockels effect", "method": {"name": "r²SCAN perturbation theory for χ⁽²⁾, the Raman tensors, the Born charges and the vibrations at Γ, in a clamped cell at 0 K and at low optical frequency", "program": "The DFT code, with our own scripts for combining those by Veithen, Gonze and Ghosez's formula", "known_error": "In our tests on three crystals whose gaps in r²SCAN are under 1.5 eV, CdSe's r was 0.9 times the measured one, GaAs's 1.4 times, and CuCl's had the wrong sign."}, "notes": ["r is in Voigt's notation, with x, y and z along a, b and c. Symmetry gives the entries that aren't listed, and all change sign in the inverted crystal.", "Each largest value is over all polarisations of the light and directions of the field. The field's sense, which isn't given, is the one that makes r positive, and its parts' signs follow that.", "A field E changes the refractive index n by −n³rE/2.", "Copper's filled 3d levels lie too high in r²SCAN, which often makes the gap far too narrow, so the electrons' response may be several times too large.", "Where a cation has a lone pair, as Pb, Bi and Sn can, r²SCAN can greatly overstate the polar distortion, as it did in PbTiO₃ and Sn₂P₂S₆.", "The tests that give the known error had no compound of Bi.", "The values leave out spin–orbit coupling.", "The remaining notes are on the crystal's structure and ground state.", "r²SCAN binds monovalent Cu in oxides too weakly against divalent Cu and the metal, by about 0.1 eV for each Cu atom in our test against measurement. So it makes Cu₂O unstable against CuO and Cu, though the real one is stable.", "r²SCAN puts Cu's and Ag's filled d levels too high, so such a compound's gap is typically 0.6 to 1.1 eV too narrow, and can close.", "With spin–orbit coupling a gap in r²SCAN is usually too narrow, so it needn't be nearer the real one than the gap without."], "structure": {"cell": {"a": 3.826, "c": 8.506}, "sites": [["Y", "1a", 0, 0, 0], ["Bi", "1b", 0.5, 0.5, 0.285], ["Cu", "2c", 0.5, 0, 0.6555], ["O", "2c", 0.5, 0, 0.1411], ["S", "1a", 0, 0, 0.4923], ["S", "1b", 0.5, 0.5, 0.8301]], "relaxed_in": "r²SCAN", "starting_structure": "a calculated one from the Open Quantum Materials Database"}, "values": {"largest_r_pm_per_V": 14.1, "largest_n3r_pm_per_V": 334, "largest_n3r_over_the_permittivity_along_the_field_pm_per_V": 8.16, "of_the_largest_r": {"light_polarised": "at θ = 45° from z, at any φ", "field": "at θ = 88° from z and at the light's φ", "electrons_part_pm_per_V": 2.67, "ions_part_pm_per_V": 11.4, "clamped_permittivity_along_the_field": 43.0, "vibrations_that_give_most": [{"frequency_cm-1": 102, "part_pm_per_V": 3.25, "kinetic_energy": "36% on Y, 24% on Bi, 24% on S and 12% on Cu"}, {"frequency_cm-1": 88, "part_pm_per_V": 3.1, "kinetic_energy": "80% on Cu and 19% on S"}, {"frequency_cm-1": 49, "part_pm_per_V": 2.31, "kinetic_energy": "59% on Cu and 31% on Bi"}]}, "of_the_largest_n3r_over_the_permittivity": {"light_polarised": "at θ = 56° from z, at any φ", "field": "at θ = 48° from z and at the light's φ", "refractive_index": 2.897, "r_pm_per_V": 11.2, "electrons_part_pm_per_V": 2.37, "ions_part_pm_per_V": 8.82, "clamped_permittivity_along_the_field": 33.3, "vibrations_that_give_most": [{"frequency_cm-1": 102, "part_pm_per_V": 2.24, "kinetic_energy": "36% on Y, 24% on Bi, 24% on S and 12% on Cu"}, {"frequency_cm-1": 88, "part_pm_per_V": 2.14, "kinetic_energy": "80% on Cu and 19% on S"}]}, "r_pm_per_V": {"r51": -14.1, "r13": -5.21, "r33": 4.33}, "electrons_parts_pm_per_V": {"r51": -2.68, "r13": -2.4, "r33": 2.74}, "ions_parts_pm_per_V": {"r51": -11.4, "r13": -2.81, "r33": 1.59}, "refractive_indices_for_light_polarised": {"across c": 2.95, "along c": 2.793}}, "ground_state": {"method": "r²SCAN", "program": "dft", "energy_above_hull_meV_per_atom": 25, "magnetic_order": "none"}, "notes_on_the_results": {"notes": ["The electrons' response keeps r²SCAN's own gap, which is about 1.2 eV on its k-mesh, though a mesh can miss the band edges. The cell is clamped, as above its acoustic resonances, so the part that a piezoelectric strain adds is left out.", "The product n³r is largest for about the same light and field as r."]}, "run_times": {"this_property": ["r²SCAN DFPT Raman tensors and χ⁽²⁾ with their ground state (8 atoms, 108 k-points, 864-point k-mesh for the density and further k-points of its own for the field's response): 3.5 min on 16 vCPUs (AMD EPYC).", "r²SCAN DFPT Γ-point phonons, permittivity and Born charges with their ground state (8 atoms, 192 k-points, further k-points of its own for the field's response): 50 s on 16 vCPUs (AMD EPYC).", "Together these used 69 vCPU-minutes."]}}